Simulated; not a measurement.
{"formula": "Sr3Fe3SbSi2O14", "space_group": "P321", "property": "surface energy and band edges", "of": {"face": "(1 0 -1 0)", "termination": "O, with Sr at 0.67 Å beneath it as cut"}, "method": {"name": "r²SCAN+U (U = 2.5 eV on Fe) on a slab", "program": "dft"}, "notes": ["The cut isn't flat, but goes round some atoms.", "The cut breaks 13.9 Sr–O (2.56 to 2.95 Å) and 4.6 Fe–O (1.90 Å) bonds per nm², for the two new faces together.", "With a U, the d or f electrons at a face may have several states, and no other was sought.", "The slab is bare and stoichiometric. A learned potential (PET-OMat) chose its cut and starting positions, from which r²SCAN+U relaxed it.", "The values leave out spin–orbit coupling.", "The remaining notes are on the crystal's structure and ground state.", "In our tests on oxides, the gap in r²SCAN with a U missed measured ones by 0.5 eV on average, and was about as often too wide as too narrow.", "r²SCAN+U can choose the wrong magnetic order, or give one to a crystal that really has none."], "caution": "Some of these results are doubtful; see the notes after them.", "structure": {"cell": {"a": 8.329, "c": 5.166}, "sites": [["Sr", "3e", 0.4324, 0, 0], ["Fe", "3f", 0.7515, 0, 0.5], ["Sb", "1a", 0, 0, 0], ["Si", "2d", "1/3", "2/3", 0.4628], ["O", "2d", "1/3", "2/3", 0.7726], ["O", "6g", 0.0888, 0.2201, 0.7731], ["O", "6g", 0.168, 0.6932, 0.3315]], "relaxed_in": "r²SCAN+U (U = 2.5 eV on Fe)", "starting_structure": "a calculated one from the Materials Cloud three-dimensional crystals database, as copied in the data set Massive Atomic Diversity", "slab": {"atoms": 46, "thickness_A": 14.4, "surface_cell": {"a": 5.17, "b": 8.33, "gamma": 90.0}}}, "values": {"surface_energy_J_per_m2": null, "ionisation_energy_eV": null, "electron_affinity_eV": null}, "ground_state": {"method": "r²SCAN+U", "program": "dft", "energy_above_hull_meV_per_atom": 0, "magnetic_order": "ferrimagnetic", "kind_of_order_is_decided_in_this_method": false}, "notes_on_the_results": {"notes": ["More than 3.5 Å below the face, neighbouring atoms move 0.5 Å against each other as the slab relaxes, so it may no longer be a piece of this crystal. So its figures are unreliable, and none is given as a value.", "The remaining notes are on the crystal's structure and ground state.", "The magnetic order is undecided, since most of the net moment is that of Fe spins, alone or in chains or layers, on which the other spins' couplings largely cancel, and no order was obtained that differs only in that these alternate.", "A non-collinear magnetic order, of which none was calculated, is likely to be lower."], "on_the_method": {"known_error": "None applies, since it gives no value."}}, "run_times": {"this_property": ["The learned potential PET-OMat, first guess at the structure, which DFT may not use (23 atoms): 8 s on 4 vCPUs (Intel Xeon).", "The learned potential PET-OMat, screening and relaxations of candidate slabs, 4 runs: from 96 s (at most 96 atoms, 1 face) to 5.9 min (at most 96 atoms, 9 faces) on 16 vCPUs (Intel Xeon), summing to 13 min.", "r²SCAN+U relaxation in a fixed cell, 5 runs (spin-polarised, cell with vacuum): from 2.3 min (46 atoms, 8 k-points, 7 steps) to 19 min (115 atoms, 9 k-points, 8 steps) on 16 vCPUs (AMD EPYC), summing to 48 min.", "r²SCAN+U relaxation in a fixed cell, 2 runs (115 atoms, 20 k-points, spin-polarised, cell with vacuum): 17 min (6 steps) and 19 min (5 steps) on 32 vCPUs (AMD EPYC).", "r²SCAN+U single point, 14 runs (spin-polarised): from 14 s (23 atoms, 54 k-points) to 9.7 min (115 atoms, 9 k-points, cell with vacuum) on 16 vCPUs (AMD EPYC), summing to 45 min.", "r²SCAN+U single point, 5 runs (115 atoms, 42 k-points, spin-polarised, cell with vacuum): 17 to 22 min each on 32 vCPUs, summing to 99 min.", "r²SCAN+U single point with band energies, 2 runs (115 atoms, 42 k-points, bands at 17 k-points, spin-polarised, cell with vacuum): 22 min each on 32 vCPUs (AMD EPYC).", "r²SCAN+U single point with band energies (23 atoms, 36 k-points, bands at 1 k-point, spin-polarised): 18 s on 16 vCPUs (AMD EPYC).", "HSE06 single point with band energies (23 atoms, 36 k-points, bands at 4 k-points, spin-polarised): 2.4 min on 16 vCPUs (AMD EPYC).", "HSE06 single point (69 atoms, 9 k-points, spin-polarised, cell with vacuum): 15 min on 16 vCPUs (AMD EPYC).", "Together these used 128 vCPU-hours.", "These runs were for 4 cuts of its faces together."]}}